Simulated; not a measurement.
{"formula": "K2O2", "space_group": "Cmce", "property": "relaxed structure and ground state", "method": {"name": "B3LYP", "program": "dft", "in_general": "The crystal is relaxed with density functional theory in a plane-wave PAW code, using B3LYP, a hybrid functional that was fitted to molecules, with a fifth of exact exchange, with spin. DFT starts from a learned potential's guess (PET-MAD or PET-OMat) where that lies near the starting structure, and from the starting structure too where the guess goes far. A few collinear magnetic orders are tried wherever a moment survives, and the relaxation keeps the starting symmetry unless such an order lowers it. All this is at 0 K, for perfectly ordered crystals, without zero-point energy, spin–orbit coupling, a Hubbard U or long-range dispersion forces. Here r²SCAN relaxes each crystal first and searches its magnetic orders. B3LYP then relaxes it again on a coarser k-mesh, and its energy is corrected to the usual mesh by the change that r²SCAN shows between the two. In HSE06, where we tested it, that leaves an error of about 2 meV per atom in an insulator, and up to 20 in a metal. Where both functionals give a crystal no moments and a gap of over 0.15 eV, and r²SCAN shows that the coarser mesh displaces its structure, that is corrected in the same way."}, "notes": ["Its formula, as written here, counts as 2 formula units."], "values": {"volume_Å3_per_atom": 19.62, "density_g_per_cm3": 2.33, "formation_energy_eV_per_atom": -1.167, "band_gap_eV": 4.27, "least_direct_gap_eV": 4.38, "magnetic_order": "none"}, "structure": {"cell": {"a": 6.788, "b": 7.06, "c": 6.55}, "sites": [["K", "8e", 0.25, 0.16, 0.25], ["O", "8f", 0, 0.0859, 0.5687]], "relaxed_in": "B3LYP", "starting_structure": "a measured one from the Crystallography Open Database", "before_relaxation": {"space_group": "Cmce", "cell": {"a": 6.736, "b": 7.001, "c": 6.479}, "sites": [["K", "8e", 0.25, 0.16, 0.25], ["O", "8f", 0, 0.088, 0.566]]}}, "measured": ["Measured at an unlisted temperature: a = 6.736 Å, b = 7.001 Å and c = 6.479 Å (Wyckoff, Crystal Structures, volume 1, 1963; COD 9008989). The relaxed volume is 2.7% larger. In the measured cell, the relaxed fractional coordinates put every atom within 0.03 Å of its measured place."], "notes_on_the_results": {"notes": ["Relaxed K₂O₂ (its formula unit is taken as KO): space group Cmce, 8 atoms in the primitive cell, 19.62 Å³ per atom, 2.33 g/cm³", "Neighbours: K has 6 O (2 at 2.70 and 4 at 2.74 Å). O has 1 O at 1.51 Å and 6 K (2 at 2.70 and 4 at 2.74 Å). The shortest K–K distance is 3.39 Å.", "Formation energy: −1.167 eV per atom, from bcc K (space group Im-3m) and O₂ molecules.", "Magnetism: no moments.", "r²SCAN had relaxed the crystal to 18.78 Å³ per atom.", "Band gap (B3LYP): 4.27 eV, indirect, from the zone-boundary point k = (0, 1, 0) to a point near k = (0, 0.29, 0). The least direct gap is 4.38 eV, at a point near k = (0, 0.29, 0). On this structure r²SCAN's gap is 2.79 eV, and its least direct gap is 2.86 eV. Here k is in the reciprocal axes of the conventional cell."]}, "run_times": {"this_calculation": ["r²SCAN single point, 4 runs (8 atoms): from 3 s (32 k-points) to 8 s (256 k-points) on 4 vCPUs (AMD EPYC), summing to 24 s.", "r²SCAN relaxation (8 atoms, 72 k-points, 5 steps): 8 s on 4 vCPUs (AMD EPYC).", "B3LYP relaxation (8 atoms, 32 k-points, 5 steps): 15 s on 16 vCPUs (AMD EPYC).", "r²SCAN single point with band energies, 2 runs (8 atoms, 72 k-points): 5 s (bands at 19 k-points) and 10 s (bands at 92 k-points) on 4 vCPUs (AMD EPYC).", "B3LYP single point with band energies (8 atoms, 64 k-points, bands at 2 k-points): 8 s on 16 vCPUs (AMD EPYC).", "Together these used 9.3 vCPU-minutes."]}}